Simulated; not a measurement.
{"formula": "Ba3PbTe4", "space_group": "Pmmm", "property": "electric field gradients and quadrupole couplings", "method": {"name": "r²SCAN+rVV10", "program": "dft", "known_error": "In our tests on 74 crystals, 83 quadrupole couplings of various elements lay typically 10% from the measured ones, and within 25% four times in five, though small ones can be far off."}, "notes": ["The gradients are for atoms at rest. Vzz is the tensor's principal value of largest size. A coupling is the size of eQVzz/h, for the isotope's tabulated quadrupole moment Q (Stone, IAEA, INDC(NDS)-0833, 2021). A site's number counts its element's sites in the structure's order.", "Spin–orbit coupling is left out, which can move the gradients at and beside Pb and Te. In our tests it moved some heavy elements' by next to nothing, and Bi's in Bi₂Se₃ by over half.", "We haven't compared a gradient at Pb with measurement, so the known error doesn't cover it.", "The remaining notes are on the crystal's structure and ground state.", "Without spin–orbit coupling, the gap in r²SCAN+rVV10 of a compound of Pb, Bi or Po can be far wider than the real one, as it is in PbTe and Bi₂Te₃.", "With spin–orbit coupling a gap in r²SCAN+rVV10 is usually too narrow, so it needn't be nearer the real one than the gap without."], "caution": "Some of these results are doubtful; see the notes after them.", "values": {"sites": {"Ba1": {"Vzz_1e21_V_per_m2": -3.97, "asymmetry": 0.37, "Vzz_axis": "along b (towards a neighbouring Te)", "isotope": "137Ba", "quadrupole_coupling_size_MHz": 22.7, "highest_NQR_line_MHz": 11.6}, "Ba2": {"Vzz_1e21_V_per_m2": 0.35, "asymmetry": 0.13, "Vzz_axis": "along b (towards a neighbouring Te)", "isotope": "137Ba", "quadrupole_coupling_size_MHz": 1.99, "highest_NQR_line_MHz": 1.0}, "Pb": {"Vzz_1e21_V_per_m2": 6.51, "asymmetry": 0.33}, "Te1": {"Vzz_1e21_V_per_m2": -0.55, "asymmetry": 0.98}, "Te2": {"Vzz_1e21_V_per_m2": 28.5, "asymmetry": 0.02}, "Te3": {"Vzz_1e21_V_per_m2": -14.9, "asymmetry": 0.11}}}, "structure": {"cell": {"a": 4.871, "b": 6.901, "c": 9.76}, "sites": [["Ba", "1a", 0, 0, 0], ["Ba", "2t", 0.5, 0.5, 0.2542], ["Pb", "1c", 0, 0, 0.5], ["Te", "1e", 0, 0.5, 0], ["Te", "1g", 0, 0.5, 0.5], ["Te", "2s", 0.5, 0, 0.2633]], "relaxed_in": "r²SCAN+rVV10", "starting_structure": "a calculated one, made by putting other elements into a structure from the Materials Project or the Crystallography Open Database and relaxing it with the learned potential PET-OMat"}, "ground_state": {"method": "r²SCAN+rVV10", "program": "dft", "energy_above_hull_meV_per_atom": 29, "magnetic_order": "none"}, "notes_on_the_results": {"notes": ["Where the asymmetry is near 1, Vzz's sign and axis say little."]}, "run_times": {"this_property": ["r²SCAN+rVV10 single point with electric field gradients (8 atoms, 120 k-points): 15 s on 4 vCPUs (Intel Xeon)."]}}